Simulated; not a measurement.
{"formula": "Ba3SnTeS4", "space_group": "Cmcm", "property": "point defect", "of": {"defect": "La on Ba's site", "site": ["Ba", "4c", 0, 0.0498, 0.25]}, "method": {"name": "r²SCAN+rVV10 supercell at one k-point, searched from several starting structures in PBEsol, corrected for its size, and set against HSE06's band edges", "program": "VASP 6.6.1, with our DFT code for the band edges and the permittivity, and pydefect 0.10.1 for the correction"}, "notes": ["Charges from +1 to −1 were calculated, in a supercell of 54 atoms whose images lie 9.8 Å apart. There, at one mean-value k-point, away from Γ, VASP relaxed twelve defect structures with PBEsol, and then, with r²SCAN+rVV10, the best at each charge that the defect held. A relaxation stops, often at its first step in the second functional, once it is predicted to gain under 4 meV more in the first or 8 meV in the second, and that gain is counted. One that runs out of steps may have up to 50 meV left. The size correction (after Kumagai and Oba) uses a static permittivity of 13 to 27 by axis. Of two sites it is on the one that is lowest at a charge of +1, by 0.08 eV in PBEsol. Its other charges were started only there, and on another site its levels may differ.", "This La has its usual valence at a charge of +1, so at −1 the last electrons may be trapped on the host's atoms beside it. Only the nearest neighbours are listed, so longer bonds may be left out. HSE06 often makes so wide a gap too narrow, by a few tenths of an eV or, in the widest, by over 2 eV, so levels may lie further from one edge or both than is given, and one just inside the true gap may be missed. The edges' error also passes into the formation energies of charged states, and of those with a shallow or localised carrier.", "The remaining notes are on the crystal's structure and ground state.", "The gap in r²SCAN+rVV10 is typically 20 to 30% too narrow, by our tests.", "With spin–orbit coupling a gap in r²SCAN+rVV10 is usually too narrow, so it needn't be nearer the real one than the gap without."], "caution": "Some of these results are doubtful; see the notes after them.", "values": {"host_band_gap_eV": 2.76, "stable_charges": [1, -1], "transition_levels": [{"charges": "+1/-1", "above_valence_band_eV": 1.77, "below_conduction_band_eV": 0.98}], "formation_energy_with_fermi_level_at_valence_band_top_eV": {"+1": -0.57, "0": 1.32, "-1": 2.97}, "formation_energy_with_fermi_level_in_mid_gap_eV": 0.8, "growth_for_these_energies": {"favours_the_defect": "most", "chemical_potentials_from_elements_at_0_K_eV": {"La": -4.96, "Ba": -3.94}, "in_equilibrium_with": ["the phases into which the crystal would decompose, in its place", "solid BaS from the Materials Project", "solid Ba₇Sn₃S₁₃ from the Materials Project", "solid BaLa₂S₄ from the Materials Project", "solid BaSnS₂ from the Materials Project"]}, "capture_of_a_carrier": {"charge_before": -1, "captures": "hole", "zero_phonon_line_eV": 1.65, "relaxation_energy_eV": 0.73, "mean_phonon_energy_meV": 26, "huang_rhys_factor": 27.7, "classical_barrier_to_nonradiative_capture_eV": 0.29, "emission_peak_if_radiative_eV": 0.92, "emission_width_at_300_K_eV": 0.48}}, "structure": {"cell": {"a": 6.968, "b": 16.442, "c": 9.795}, "sites": [["Ba", "4c", 0, 0.0498, 0.25], ["Ba", "8f", 0, 0.3456, 0.0164], ["Sn", "4c", 0, 0.8162, 0.25], ["Te", "4c", 0, 0.504, 0.25], ["S", "8f", 0, 0.1068, 0.5475], ["S", "8g", 0.2264, 0.2313, 0.25]], "relaxed_in": "r²SCAN+rVV10", "starting_structure": "a calculated one from the Open Quantum Materials Database"}, "ground_state": {"method": "r²SCAN+rVV10", "program": "our DFT code", "energy_above_hull_meV_per_atom": 10, "magnetic_order": "none"}, "notes_on_the_results": {"notes": ["Aligned by the mean electrostatic potential, HSE06's valence-band top lies 0.31 eV below r²SCAN+rVV10's, and its conduction-band bottom 0.21 eV above r²SCAN+rVV10's, whose gap is 2.23 eV with the supercell's settings. These values leave out spin–orbit coupling, which narrows the ground state's gap by 0.13 eV. Unless it is said below, a deep level stays put while those edges move, so its depth changes by that edge's shift.", "The level (+1/−1) takes more than one electron at once (negative U), and there the charge 0 lies 0.12 eV higher.", "At a charge of +1, it has 6 S at 2.99 to 3.26 Å and 2 Te at 3.41 Å, where Ba had 6 S at 3.06 to 3.37 Å and 2 Te at 3.56 Å. At a charge of −1, it has 4 S at 2.71 to 3.05 Å and 2 Te at 3.33 Å, where Ba had 6 S at 3.06 to 3.37 Å and 2 Te at 3.56 Å (of which 2 S are now 3.77 Å away), and 2 S atoms have moved 0.7 to 0.8 Å off their sites.", "These energies put the crystal 10 meV per atom above its competing phases of other formulas, which is within the functional's error, so it is taken as level with them, which narrows the chemical potentials' range or fixes them.", "At a charge of −1 the defect can capture a hole from the valence-band top, which frees 1.65 eV. The atoms then move, by 5.3 amu^½ Å in mass-weighted distance, and give 0.73 eV to phonons, so the emission peaks at 0.92 eV. Of that relaxation, 0.17 eV is the correction for the cell's size, mostly for the ions' polarisation beyond it. The motion and its forces are only those within the cell. By the forces that set off that motion, the phonons' mean energy is 26 meV, and so the Huang–Rhys factor is 28. That makes the band 0.33 eV wide at half its height in the cold, and 0.48 eV at 300 K. The two states' parabolas cross 0.29 eV up, which is the classical barrier to capture without light. Any error in HSE06's gap passes into these energies. This capture is at the level (0/−1), 1.65 eV above the valence-band top and 1.11 eV below the conduction-band bottom. That isn't among the levels above, since the state at a charge of 0 misses being stable by 0.12 eV where it comes nearest. In that state, with one unpaired electron and 72% of the atoms' spin on one Sn and two S, it has 6 S at 2.79 to 3.55 Å and 2 Te at 3.37 Å, where Ba had 6 S at 3.06 to 3.37 Å and 2 Te at 3.56 Å. Stiff modes rule the phonons' mean energy, so the Huang–Rhys factor is a lower bound. The hole is taken from its band's edge, though by this method it first traps itself in this crystal, by 0.34 eV, which would lower the zero-phonon line by as much. In our tests in GaN, this method's emission peaks were 0.15 to 0.9 eV too low.", "At a charge of −1 at least one starting structure didn't settle, or rearranged the whole cell, and is left out. Where La has a partly filled d or f shell, its levels are less sure, since r²SCAN misplaces such a shell.", "With the Fermi level less than 0.57 eV above the valence-band top its energy is below zero, so it would form until it had pushed the Fermi level back."], "on_the_method": {"known_error": "Twenty donors' levels were 0.15 eV from measured ones on average, but the seven deeper than 0.1 eV were 0.4 off and the worst 1.4; formation energies were 0.5 eV off for Schottky and Frenkel pairs, nearly all in halides, and a like calculation of neutral oxygen vacancies was 0.8 eV off."}}, "run_times": {"this_property": ["Our DFT code, r²SCAN single point, 2 runs (18 atoms): 21 s (72 k-points) and 22 s (24 k-points) on 4 vCPUs (AMD EPYC).", "Our DFT code, r²SCAN single point with band energies (18 atoms, 24 k-points, bands at 49 k-points): 18 s on 16 vCPUs (AMD EPYC).", "Our DFT code, r²SCAN single point with band energies (18 atoms, 24 k-points, bands at 8 k-points): 21 s on 4 vCPUs (AMD EPYC).", "Our DFT code, HSE06 single point (18 atoms, 32 k-points): 1.9 min on 32 vCPUs (Intel Xeon).", "Our DFT code, r²SCAN single point with band energies (18 atoms, 45 k-points, bands at 4 k-points): 22 s on 4 vCPUs (Intel Xeon).", "Our DFT code, r²SCAN DFPT Γ-point phonons, permittivity and Born charges with their ground state (18 atoms, 36 k-points, further k-points of its own for the field's response): 56 s on 16 vCPUs (AMD EPYC).", "Our DFT code, r²SCAN DFPT Γ-point phonons with their ground state (18 atoms, 120 k-points): 73 s on 16 vCPUs (AMD EPYC).", "pydefect, finite-size charge corrections, 12 runs: 2 to 4 s each on 4 vCPUs (AMD EPYC), summing to 34 s.", "Its runs, timed or not, include those on the perfect crystal, and any on an element, but not those behind its hull of competing phases."]}}